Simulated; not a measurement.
{"formula": "CaSeO4·2H2O", "space_group": "C2/c", "property": "Seebeck coefficient against doping and temperature", "of": {"carriers": "electrons"}, "method": {"name": "Boltzmann equation at a constant relaxation time, on HSE06's bands with spin–orbit coupling, as our own script fitted them to its levels and r²SCAN's", "program": "The DFT code and BoltzTraP2 26.3.1", "known_error": "In our only tests with gaps over 1 eV in r²SCAN, on three oxides and TiCoSb, whose gaps reach 2.2 eV, it fell short of all 14 measured coefficients, typically by a third."}, "notes": ["BoltzTraP2 interpolated the bands from 91 k-points that symmetry leaves distinct, and misses further points near the edges by about 4 meV.", "Each mass is that of one parabolic band with as many electrons and the same conductivity or Seebeck coefficient.", "The values without an axis are for grains of all orientations side by side. In so low a symmetry the axes are the conductivity's principal ones, which are found anew at each doping and temperature.", "While one sign of carrier conducts, the coefficient depends on how the relaxation time changes with energy, and not on its length. The second set of values has scattering in proportion to the density of states, which in doped crystals missed measurements by more, nearly always falling short, and sometimes had the wrong sign.", "The highest power factor is sought among the dopings of 10¹⁷ to 10²¹ per cm³ that give the coefficient the carriers' own sign, and leave the Fermi level within 0.5 eV of the gap.", "Doping only moves the Fermi level in the static crystal's bands, which is crude at 10²¹ per cm³. Phonon drag and polarons are left out, and whether the crystal can be so doped or so heated isn't calculated.", "The remaining notes are on the crystal's structure and ground state.", "The gap in r²SCAN+rVV10 is typically 20 to 30% too narrow, by our tests."], "caution": "Some of these results are doubtful; see the notes after them.", "structure": {"cell": {"a": 6.472, "b": 15.383, "c": 5.78, "beta": 116.8}, "sites": [["Ca", "4e", 0, 0.1678, 0.25], ["H", "8f", 0.2447, 0.0038, 0.574], ["H", "8f", 0.2443, 0.4154, 0.2575], ["Se", "4e", 0, 0.6707, 0.25], ["O", "8f", 0.1, 0.2691, 0.5884], ["O", "8f", 0.2227, 0.0666, 0.567], ["O", "8f", 0.2253, 0.3882, 0.9417]], "relaxed_in": "r²SCAN+rVV10", "starting_structure": "a calculated one from the Materials Project"}, "values": {"net_doping_per_cm3": [1e+18, 1e+19, 1e+20, 1e+21], "seebeck_coefficient_microvolt_per_K": {"300 K": [-427, -234, -81, null], "600 K": [-518, -321, -143, -36], "900 K": [-572, -374, -187, -52]}, "seebeck_coefficient_with_scattering_by_density_of_states_microvolt_per_K": {"300 K": [-376, -188, -51, null], "600 K": [-466, -271, -99, -3], "900 K": [-517, -320, -137, -8]}, "seebeck_coefficient_by_axis_microvolt_per_K": {"best conducting": {"300 K": [-427, -235, -81, null], "600 K": [-519, -322, -144, -46], "900 K": [-575, -378, -191, -64]}, "second": {"300 K": [-426, -234, -80, null], "600 K": [-516, -320, -141, -38], "900 K": [-568, -371, -183, -55]}, "third": {"300 K": [-427, -234, -81, null], "600 K": [-518, -321, -142, -20], "900 K": [-571, -374, -187, -29]}}, "conductivity_over_relaxation_time_1e18_per_ohm_m_s": {"300 K": [0.046, 0.46, 4.4, null], "600 K": [0.044, 0.44, 4.2, 31], "900 K": [0.042, 0.42, 4.0, 29]}, "conductivity_over_relaxation_time_by_axis_1e18_per_ohm_m_s": {"best conducting": {"300 K": [0.052, 0.52, 5.0, null], "600 K": [0.05, 0.5, 4.8, 39], "900 K": [0.048, 0.48, 4.6, 38]}, "second": {"300 K": [0.044, 0.44, 4.1, null], "600 K": [0.042, 0.42, 4.0, 27], "900 K": [0.039, 0.39, 3.8, 26]}, "third": {"300 K": [0.042, 0.42, 3.9, null], "600 K": [0.04, 0.4, 3.8, 26], "900 K": [0.038, 0.38, 3.6, 24]}}, "fermi_level_above_the_conduction_band_bottom_eV": {"300 K": [-0.06, 0.0, 0.12, null], "600 K": [-0.18, -0.06, 0.1, 0.5], "900 K": [-0.32, -0.14, 0.07, 0.48]}, "conductivity_mass_in_electron_masses": {"300 K": [0.61, 0.61, 0.65, null], "600 K": [0.64, 0.64, 0.67, 0.91], "900 K": [0.68, 0.68, 0.7, 0.96]}, "seebeck_mass_in_electron_masses": {"300 K": [0.59, 0.6, 0.61, null], "600 K": [0.6, 0.6, 0.61, 0.6], "900 K": [0.61, 0.61, 0.62, 0.58]}, "highest_power_factor_over_relaxation_time_1e10_W_per_m_K2_s": {"300 K": 3.2, "600 K": 8.6, "900 K": 15}, "doping_at_that_power_factor_per_cm3": {"300 K": 4e+19, "600 K": 1e+20, "900 K": 2e+20}, "seebeck_coefficient_at_that_power_factor_microvolt_per_K": {"300 K": -130, "600 K": -135, "900 K": -144}, "gap_of_these_bands_eV": 6.42}, "ground_state": {"method": "r²SCAN+rVV10", "program": "dft", "energy_above_hull_meV_per_atom": 3, "magnetic_order": "none"}, "notes_on_the_results": {"notes": ["The bands are r²SCAN's, corrected by a fit to HSE06's own levels at 39 k-points. Near the edges the fit misses a point that is left out of it by about 8 meV, on average.", "The bands have a gap of 6.42 eV, against a gap of 5.02 eV in r²SCAN with spin–orbit coupling.", "Within 0.3 eV of their bottom, the conduction bands have minima at Γ (one valley).", "A null Seebeck coefficient at one doping is where the Fermi level would lie over 0.5 eV beyond the gap, which wasn't calculated."]}, "run_times": {"this_property": ["r²SCAN single point (24 atoms, 40 k-points): 10 s on 4 vCPUs (AMD EPYC).", "r²SCAN single point (24 atoms, 168 k-points): 10 s on 16 vCPUs (AMD EPYC).", "r²SCAN single point with band energies (24 atoms, 40 k-points, bands at 91 k-points): 9 s on 16 vCPUs (AMD EPYC).", "r²SCAN single point with band energies (24 atoms, 40 k-points, bands at 15 k-points): 13 s on 4 vCPUs (AMD EPYC).", "r²SCAN+SOC single point with band energies, 5 runs (24 atoms, 40 k-points): from 13 s (bands at 4 k-points) to 30 s (bands at 60 k-points) on 16 vCPUs (AMD EPYC), summing to 1.7 min.", "Gaussian-process model of a hybrid's correction to the bands, 3 runs: 1 to 2 s each on 4 vCPUs (Intel Xeon), summing to 4 s.", "HSE06+SOC single point with band energies, 2 runs (24 atoms, 20 k-points, light settings): 99 s (bands at 12 k-points) and 2.2 min (bands at 18 k-points) on 16 vCPUs (AMD EPYC).", "BoltzTraP2, band interpolation and Boltzmann transport (24 atoms, 16 bands, 91 irreducible k-points): 9 s on 4 vCPUs (Intel Xeon).", "BoltzTraP2, band interpolation and search for valleys (24 atoms, 16 bands, 91 irreducible k-points): 4 s on 4 vCPUs (Intel Xeon).", "Together these used 96 vCPU-minutes."]}}